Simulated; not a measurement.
{"formula": "Ti4MoIr3", "space_group": "I4/mmm", "property": "phonon-limited electrical resistivity", "method": {"name": "Harmonic phonons and their coupling to the electrons by linear response in PBEsol, with spin–orbit coupling, and then the Boltzmann equation, whose result our own script scales to the converged plasma energy", "program": "dft", "known_error": "In our tests on 16 heavy metals it gave 0.6 to 1.3 times the measured resistivities, and typically 0.85 times."}, "notes": ["Its metals are perfectly ordered here, and a real alloy of them may not be. The resistivity is the ordered model's. Scattering by disorder is left out, and can far outweigh the phonons', so the disordered alloy's may be many times higher.", "The mesh of phonons stands for a supercell 11 Å wide. The electrons' smearing of 0.4 eV, with which the phonons were calculated, can hide a weak charge-density wave. For the sums over the Fermi surface, the phonons and their coupling were interpolated onto a much denser mesh.", "The resistivity that is given without an axis is the inverse of the conductivity's mean over directions, the mean free path is a mean too, and the plasma energy a root mean square.", "In our tests on 19 superconductors, which were without spin–orbit coupling, λ in PBEsol missed the value inferred from experiment by a factor of 1.4 on average.", "It's in PBEsol since we don't run r²SCAN's linear response with spin–orbit coupling."], "caution": "Some of these results are doubtful; see the notes after them.", "values": {"resistivity_300K_microohm_cm": 39, "resistivity_by_axis_300K_microohm_cm": {"a": 33, "c": 66}, "resistivity_rise_300K_percent_per_K": 0.37, "resistivity_77K_microohm_cm": 6.1, "resistivity_of_8nm_wire_along_best_of_three_axes_300K_microohm_cm": 46, "current_weighted_mean_free_path_300K_nm": 4.1, "drude_lifetime_300K_fs": 9.8, "electronic_thermal_conductivity_by_wiedemann_franz_300K_W_per_m_K": 19, "plasma_energy_eV": 3.6, "plasma_energy_by_axis_eV": {"a": 3.9, "c": 2.7}, "root_mean_square_fermi_speed_1e6_m_per_s": 0.35, "states_of_both_spins_at_fermi_level_per_eV_per_atom": 0.57, "electron_phonon_coupling_lambda": 0.44, "transport_electron_phonon_coupling": 0.46, "phonon_energy_below_which_half_of_the_transport_coupling_lies_meV": 14, "phonon_energy_below_which_half_of_the_resistivity_at_77K_lies_meV": 13}, "structure": {"cell": {"a": 4.406, "c": 12.31}, "sites": [["Ti", "8g", 0, 0.5, 0.1236], ["Mo", "2a", 0, 0, 0], ["Ir", "2b", 0, 0, 0.5], ["Ir", "4e", 0, 0, 0.252]], "relaxed_in": "r²SCAN", "starting_structure": "a calculated one from the Alexandria database"}, "ground_state": {"method": "r²SCAN", "program": "dft", "energy_above_hull_meV_per_atom": 0, "magnetic_order": "none"}, "notes_on_the_results": {"notes": ["The values aren't for the structure given, but for the one to which it relaxes again in PBEsol without spin–orbit coupling, where its volume is 2.0% smaller.", "In μΩ cm, the resistivity is 1207 times the transport coupling, λ_tr, over the square of the plasma energy in eV, times 0.95 for how fully 300 K excites the phonons, and times 0.95 for the rest: the current favours the states that scatter least, and the bands change within kT of the Fermi level. The rise with temperature and the value at 77 K are by Ziman's formula, which at 77 K lay 10 to 80% above the full Boltzmann equation in our tests.", "The wire is a square one along a, the best of three directions at right angles, whose walls scatter every electron diffusely. Wires in other directions may differ: in our two tests on cubic metals, they gave up to 7% more in NiAl, and about twice as much in ReO₃.", "The mean free path isn't scaled to the converged plasma energy, and its convergence with the mesh for the Fermi surface wasn't checked. With an eighth of the points on the mesh for the Fermi surface, the resistivity comes out 2% higher, and changes by up to 3% along single directions, and the wire's differs by 2%. The full mesh's density of states is within 3% of the converged one. The phonons' own mesh wasn't refined. The phonons were calculated directly at none of the wavevectors that would double the primitive cell, so an instability there could be missed."]}, "run_times": {"this_property": ["PBEsol single point, 2 runs (8 atoms): 4 s (75 k-points) and 6 s (800 k-points) on 4 vCPUs.", "PBEsol relaxation (8 atoms, 288 k-points, 6 steps): 17 s on 4 vCPUs (Intel Xeon).", "PBEsol+SOC DFPT electron–phonon coupling with its ground state, Boltzmann resistivity and Eliashberg equations (8 atoms, 243 k-points, 9-point q-mesh, 4,608-point fine k- and q-mesh): 80 min on 60 vCPUs (Intel Xeon).", "Together these used 80 vCPU-hours."]}}